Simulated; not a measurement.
{"formula": "Sr6S5", "space_group": "C2/m", "property": "effective masses", "method": {"name": "r²SCAN+rVV10 without spin–orbit coupling or phonons, as the bare bands' conductivity masses, averaged over each edge's carriers at 300 K", "program": "The DFT code and BoltzTraP2 26.3.1"}, "notes": ["A carrier's mass is the harmonic mean over directions.", "The distance to the next band is the least at one k-point, among the states within 0.1 eV of the edge.", "Coordinates of k are in the reciprocal axes of the conventional cell."], "caution": "Some of these results are doubtful; see the notes after them.", "structure": {"cell": {"a": 7.37, "b": 12.763, "c": 7.371, "beta": 109.49}, "sites": [["Sr", "4i", 0.25, 0, 0.7506], ["Sr", "8j", 0.2502, 0.1667, 0.2505], ["S", "2a", 0, 0, 0], ["S", "4g", 0, 0.3325, 0], ["S", "4h", 0, 0.1665, 0.5]], "relaxed_in": "r²SCAN+rVV10", "starting_structure": "a calculated one from the Alexandria database"}, "values": {"electron_mass_mₑ": 0.57, "electron_masses_by_direction_mₑ": {"at 28° from c": 0.55, "at 28° from the normal to the bc plane": 0.58, "along b": 0.59}, "electron_density_of_states_mass_mₑ": 1.3, "effective_density_of_conduction_states_at_300_K_per_cm3": 3.7e+19, "conduction_bottom_at": "zone-boundary point k = (0.5, 0.5, −0.5)", "distance_to_the_next_conduction_band_eV": 0.52, "hole_mass_mₑ": 4.0, "hole_masses_by_direction_mₑ": {"at 15° from the normal to the ab plane": 2.6, "at 15° from a": 5.0, "along b": 5.7}, "hole_density_of_states_mass_mₑ": 8.4, "effective_density_of_valence_states_at_300_K_per_cm3": 6.1e+20, "valence_top_at": "near k = (0.47, 0, 0.2)", "distance_to_the_next_valence_band_eV": 2.98}, "ground_state": {"method": "r²SCAN+rVV10", "program": "dft", "energy_above_hull_meV_per_atom": 41, "magnetic_order": "none"}, "notes_on_the_results": {"notes": ["The gap of these bands, 0.34 eV, is well under HSE06's with spin–orbit coupling, 0.71, so their edges may be other states than the real ones, or have other shapes.", "The remaining notes are on the crystal's structure and ground state.", "In r²SCAN+rVV10, a gap as narrow as this crystal's is often half the real one, or less."], "on_the_method": {"known_error": "We have no test on bands as narrow as its holes', whose masses depend strongly on the functional, and whose real carriers often hop as small polarons."}}, "run_times": {"this_property": ["r²SCAN+rVV10 single point with band energies, 6 runs (11 atoms, 84 k-points): from 6 s (bands at 23 k-points) to 51 s (bands at 257 k-points) on 16 vCPUs, summing to 2.4 min.", "r²SCAN+rVV10 single point with band energies (11 atoms, 84 k-points, bands at 1 k-point): 18 s on 4 vCPUs (AMD EPYC).", "BoltzTraP2, band interpolation and Boltzmann transport (11 atoms, 3 bands, 580 irreducible k-points): 28 s on 4 vCPUs (AMD EPYC).", "Together these used 42 vCPU-minutes."]}}